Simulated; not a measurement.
{"formula": "LaIn4SnS8", "space_group": "R3m", "property": "electric field gradients and quadrupole couplings", "method": {"name": "r²SCAN+rVV10", "program": "dft", "known_error": "In our tests on 74 crystals, 83 quadrupole couplings of various elements lay typically 10% from the measured ones, and within 25% four times in five, though small ones can be far off."}, "notes": ["The gradients are for atoms at rest. Vzz is the tensor's principal value of largest size. A coupling is the size of eQVzz/h, for the isotope's tabulated quadrupole moment Q (Stone, IAEA, INDC(NDS)-0833, 2021). A site's number counts its element's sites in the structure's order.", "Spin–orbit coupling is left out, which can move the gradients at and beside In and Sn. In our tests it moved some heavy elements' by next to nothing, and Bi's in Bi₂Se₃ by over half."], "caution": "Some of these results are doubtful; see the notes after them.", "structure": {"cell": {"a": 7.696, "c": 21.282}, "sites": [["La", "3a", 0, 0, 0], ["In", "3a", 0, 0, 0.3744], ["In", "9b", 0.1671, 0.8329, 0.835], ["Sn", "3a", 0, 0, 0.6304], ["S", "3a", 0, 0, 0.2338], ["S", "3a", 0, 0, 0.7764], ["S", "9b", 0.159, 0.841, 0.0941], ["S", "9b", 0.1732, 0.8268, 0.5736]], "relaxed_in": "r²SCAN+rVV10", "starting_structure": "a calculated one from the Alexandria database"}, "values": {"sites": {"La": {"Vzz_1e21_V_per_m2": -12.8, "asymmetry": 0.0, "isotope": "139La", "quadrupole_coupling_size_MHz": 63.7, "highest_NQR_line_MHz": 13.7}, "In1": {"Vzz_1e21_V_per_m2": 1.8, "asymmetry": 0.0, "Vzz_axis": "along c", "isotope": "115In", "quadrupole_coupling_size_MHz": 33.5, "highest_NQR_line_MHz": 5.59}, "In2": {"Vzz_1e21_V_per_m2": -7.33, "asymmetry": 0.09, "Vzz_axis": "towards a neighbouring S", "isotope": "115In", "quadrupole_coupling_size_MHz": 137, "highest_NQR_line_MHz": 22.8}, "Sn": {"Vzz_1e21_V_per_m2": -5.28, "asymmetry": 0.0}, "S1": {"Vzz_1e21_V_per_m2": 3.86, "asymmetry": 0.0, "isotope": "33S", "quadrupole_coupling_size_MHz": 6.48, "highest_NQR_line_MHz": 3.24}, "S2": {"Vzz_1e21_V_per_m2": -4.68, "asymmetry": 0.0, "isotope": "33S", "quadrupole_coupling_size_MHz": 7.85, "highest_NQR_line_MHz": 3.93}, "S3": {"Vzz_1e21_V_per_m2": 8.22, "asymmetry": 0.97, "isotope": "33S", "quadrupole_coupling_size_MHz": 13.8, "highest_NQR_line_MHz": 7.92}, "S4": {"Vzz_1e21_V_per_m2": -6.72, "asymmetry": 0.58, "isotope": "33S", "quadrupole_coupling_size_MHz": 11.3, "highest_NQR_line_MHz": 5.95}}}, "ground_state": {"method": "r²SCAN+rVV10", "program": "dft", "energy_above_hull_meV_per_atom": 135, "magnetic_order": "none"}, "notes_on_the_results": {"notes": ["By Löwdin's projections, In1's p orbital along the axis of Vzz holds 0.50 electrons, and the two across it 0.44 each on average; In2's p orbital along the axis of Vzz holds 0.53 electrons, and the two across it 0.51 each on average. These counts move charge from anions to cations, so they compare only between sites with like neighbours, and to about 0.03 electron. In our tests an imbalance of under 0.2 electron followed the gradient poorly.", "At La, Sn, S1, S2, S3 and S4, a coarser mesh of k-points may change the gradient by up to a quarter, or by 0.04 × 10²¹ V/m² where it is small.", "Where the asymmetry is near 1, Vzz's sign and axis say little."]}, "run_times": {"this_property": ["r²SCAN+rVV10 single point with electric field gradients, 2 runs (14 atoms): 45 s (675 k-points) and 49 s (320 k-points) on 16 vCPUs (Intel Xeon).", "r²SCAN+rVV10 single point (14 atoms, 320 k-points): 39 s on 16 vCPUs (Intel Xeon).", "Together these used 35 vCPU-minutes."]}}